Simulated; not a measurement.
{"fragment": "cyclo[CH(Si)CHCHCHCH]", "formula": "SiC5H5", "face": "Mo₅Si₃(110)", "about": "Part of a network of reactions for the thermal atomic layer deposition of Mo5Si3 on itself. The slab was cut from the crystal at rev-vdW-DF2's lattice (a = 9.661, c = 4.905 Å), and is 6.8 Å thick, with its lowest 39% of atoms held and Si outermost. In rev-vdW-DF2 it had the lowest surface energy of 18 endings of 3 low-index faces that aren't polar, each in its smallest cell, at chemical potentials midway between those of the film's equilibria with its two neighbouring solids. In rev-vdW-DF2's tests of this slab with Cl, CO and an adatom, a finer k-mesh than the energies' moved an energy of adsorption by up to 0.01 eV (0.7%), a wider cell (where the site was the same) by 0.010 eV (0.5%), and more held layers by 0.11 eV (5.8%), where the percentages are of those energies' mean size.", "method": "Plane-wave PAW DFT. rev-vdW-DF2 made the structures and vibrations, from starts that learned potentials proposed, and r²SCAN+rVV10, optB88-vdW and RPBE are single points on those structures. optB88-vdW is close kin to rev-vdW-DF2, so their agreement shows little, and RPBE has no dispersion, so it binds large fragments too weakly. A star marks what is adsorbed. Each fragment is alone in its cell on a clean face, where a film that grows is crowded and rough. Energies are electronic, with no zero-point energy unless they say so. The slab is Mo30Si24, with its lowest 21 atoms held, in a cell of 1.01 nm² by 25 Å, with a dipole correction. Its k-mesh is 2×2 shifted for structures and 3×3 for energies, which are extrapolated from a Gaussian smearing of 0.2 eV. Each energy had a search for lower electronic states. rev-vdW-DF2's also tested for a magnet, and the other methods have spin only where it found one. Free molecules and solids were relaxed in rev-vdW-DF2 too, in cells and meshes of their own, and each method has one cutoff for them and the slab. Atoms count as bonded within 1.22 times the sum of their covalent radii plus 0.1 Å, and hollows of different stacking aren't told apart. Wavenumbers are with the slab held still, so by the reduced mass the stretch of a bond to one of its atoms is too low, by up to about half where that atom is much the lighter.", "search": "The learned potential PET-MAD relaxed 112 starts, which were made by docking it at random sites. It then tried 96 changes to the lowest. Another learned potential relaxed 144 more starts. DFT relaxed 5 of the proposed structures.", "known_errors": ["Against 9 binding energies of H, O and small molecules on Ru, Rh and Ir, derived from measurements, the mean absolute error was 0.33 eV (29% of the mean size) in rev-vdW-DF2, 0.49 (43%) in r²SCAN+rVV10, 0.33 (29%) in optB88-vdW and 0.29 (25%) in RPBE. In rev-vdW-DF2, all of them were too strong. RPBE's error is mostly that of NH₃ and two alkanes, which it binds too weakly or not at all. In rev-vdW-DF2, 7 differences between them of over 0.2 eV (0.61 on average) were 25% off, and 100% had the right sign. So rev-vdW-DF2 missed our pass mark (0.2 eV and 25%, with differences under 50% off and 85% right in sign). Trends between faces are barely tested. No measured case had a halogen, a precursor or a large ligand, or was on Mo or a compound.", "A random 75 early fragments were searched again, about three times as hard and from another seed. In rev-vdW-DF2 that found a state over 0.1 eV lower (3% of a mean formation energy) in 6 of them, by at most 0.8 eV. The larger ones among them had had about 50 to 65 starts on PET-MAD, where later ones have 112."], "first_starts_that_became_something_else_on_PET-MAD": {"[CH]1[CH][CH]2[Si][CH]2[CH]1*": 9, "[CH]1[CH]2[CH]3[CH]4[CH]1[Si]234*": 8, "[CH]12[CH]3[CH]4[CH]5[CH]1[Si]2345*": 7, "[CH]1[CH][CH]2[CH]3[CH]1[Si]23*": 3, "others": 3}, "formation_energy_eV": {"reaction": "SiH4(g) + 5 CH4(g) → cyclo[CH(Si)CHCHCHCH]* + 9.5 H2(g)", "rev-vdW-DF2": 4.7, "r²SCAN+rVV10": 5.44, "optB88-vdW": 4.79, "RPBE": 6.35, "range": "1.65 eV, 31% of their mean size (0.74 eV without RPBE)", "signs": "agree"}, "in_rev-vdW-DF2": {"bonded": "Si to 2 Mo and 1 Si; C to 1 Si (×2)", "bonds_to_the_slab_Å": {"Si1–Mo(s)": [2.43, 2.46], "Si1–Si(s)": [2.59], "C8–Si(s)": [1.96], "C10–Si(s)": [1.94]}, "own_bonds_Å": {"Si1–C2": 1.95, "C2–C4": 1.5, "C4–C6": 1.35, "C6–C8": 1.49, "C2–C10": 1.56, "C8–C10": 1.56}, "bader_charge_e": -1.11, "bader_charges_e": {"Si1": 0.54, "C2": -0.57, "C4": -0.07, "C6": -0.04, "C8": -0.56, "C10": -0.58}, "work_function_eV": {"clean": 4.92, "with_it": 4.22}, "d_band_centre_of_the_bonded_atoms_when_clean_eV": -0.32, "largest_move_of_a_slab_atom_Å": 0.22, "poses_and_their_eV_above_it_on_the_structures_mesh": [["Si to 2 Mo and 1 Si; C to 1 Si (×2)", 0.0], ["Si to 2 Mo and 1 Si; C to 1 Si (×2)", 0.02], ["Si to 2 Mo and 3 Si; C to 1 Si (×2); C to 1 Mo (×2)", 0.22]], "structure_Å": "Si1 0.00 0.00 0.90; C2 -0.96 -0.77 2.41; H3 -1.44 0.00 3.04; C4 0.16 -1.53 3.06; H5 0.96 -1.04 3.62; C6 0.10 -2.85 2.79; H7 0.84 -3.58 3.11; C8 -1.09 -3.20 1.97; H9 -1.66 -4.06 2.35; C10 -1.94 -1.89 1.94; H11 -2.80 -1.96 2.63; Si(s) -1.15 1.48 -0.88; Mo(s) 1.60 0.79 -0.80; Mo(s) -0.25 -1.30 -1.14; Si(s) -0.69 -3.60 0.09; Si(s) -2.53 -1.79 0.09"}, "doubts": ["Some of these results are doubtful; see the notes after them."], "notes_on_the_results": {"doubts": ["In DFT 2 of its 5 starts didn't stay whole, and the lowest of those became [CH]1[CH][CH]2[Si][CH]2[CH]1*, so this minimum may be a high and short-lived one, whose energy is no guide to how strongly the face binds it."]}, "run_times": ["a search for a fragment's poses with the learned potential PET-MAD (65 atoms): 889 s on 16 vCPUs (Intel Xeon).", "relaxations with a learned potential, and not DFT (65 atoms): 29 s on one shared H100.", "rev-vdW-DF2 relaxation of a slab, 6 runs (54 to 65 atoms): 20 to 257 s each on 16 vCPUs (AMD EPYC, Intel Xeon).", "rev-vdW-DF2 single point on a slab, with a search for lower electronic states, 3 runs (54 to 65 atoms): 17 to 142 s each on 16 vCPUs (AMD EPYC, Intel Xeon).", "r²SCAN+rVV10 single point on a slab, with a search for lower electronic states, 2 runs (54 to 65 atoms): 51 to 120 s each on 16 vCPUs (AMD EPYC, Intel Xeon).", "optB88-vdW single point on a slab, with a search for lower electronic states, 2 runs (54 to 65 atoms): 37 to 41 s each on 16 vCPUs (AMD EPYC, Intel Xeon).", "RPBE single point on a slab, with a search for lower electronic states, 2 runs (54 to 65 atoms): 35 to 41 s each on 16 vCPUs (Intel Xeon).", "rev-vdW-DF2 force constants of an adsorbate by finite differences in the DFT code, 2 runs (65 atoms): 384 to 598 s each on 16 vCPUs (Intel Xeon)."]}